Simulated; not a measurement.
{"pair": "C–Ga", "atomic_numbers": [6, 31], "series": ["Short-range repulsion between C and another atom", "Short-range repulsion between Ga and another atom"], "about": "The energy of two neutral atoms as they're pushed together, over that of the separate atoms in the same method. It sets how an ion scatters and slows in plasma etching, sputtering and implantation. Each value is that of the lowest electronic state found with the nuclei at rest. A real collision can be too fast to stay in that state, and can eject electrons, and in a solid the neighbours change the last few eV.", "method": "All-electron calculations in PySCF, spin-unrestricted, with scalar relativity (spin-free X2C), Gaussian nuclei, density fitting and no spin–orbit coupling. The basis is Dyall's uncontracted all-electron triple-zeta one, to which we added even-tempered diffuse functions, and d and f functions in its gaps. It has no counterpoise correction. Of the functionals, r²SCAN is the main one, and only ωB97M-V has a term for dispersion.", "search": "At each distance r²SCAN searched the spins and the numbers of filled σ, π, δ and φ orbitals, in the like double-zeta basis, with real orbitals and the symmetry C2v. It moved one electron at a time, tried the neighbouring distances' configurations and orbitals, and tried opposite spins on the two atoms. The other methods ranked up to twelve of its configurations within 2 eV of its lowest, in that basis. Its own lowest few and each of theirs were then run in the triple-zeta basis, where each method gives its lowest. They all start from r²SCAN's orbitals, so they can miss a state that it puts higher or lacks, as where Hartree–Fock would part the two spins further, or slide into another of the same symmetry. No solution's stability was tested, so one may be a saddle point, and too high. For each free atom, up to eight within 2 eV were run in every method. A d-block atom was also run from every high-spin filling of its s and d orbitals, and of their hybrids. Under about 100 eV, Hartree–Fock then made a like search of its own for the pair, and gives the lower of its two results. MP2 and CCSD(T) weren't run on that search's states.", "correlated_methods": "CCSD(T) is unrestricted MP2 in the triple-zeta basis, plus the difference between CCSD(T) and MP2 in the double-zeta one, without its highest empty orbitals. For the pair it's the lowest over the configurations that are lowest in r²SCAN, ωB97M-V or MP2. A run with an amplitude over 0.6 has broken down, and isn't counted, for the pair or for an atom. CCSD(T) also needs the same Hartree–Fock determinant in both bases. So under 100 eV it isn't given where a jump in the difference between their MP2 correlation energies suggests otherwise, as at about 0.2% of points. MP2 and CCSD(T) correlate the outer 35 of the 37 electrons, and are given only at distances where a gap still lies between those and the rest. In MP2 tests of four heavy pairs that freeze shallow shells, that raised the repulsion by up to 4% at 20 to 110 eV, and by up to 16% at a few eV.", "formulas": "ZBL, Kr–C and Molière aren't calculations of this pair. They're the general screened Coulomb formulas that simulators of sputtering and implantation use, with the last two on Firsov's screening length, as in SDTrimSP's manual (Mutzke et al., report IPP 2019-02).", "numerical_checks": "A sample of 89 pairs was searched again, about twice as widely. Atoms with open d shells are the hardest to search, and there is one such atom in 39 of those pairs, and two in 14. Of the sample's 1845 distances, the second search was over 0.05 eV lower at 5 (at worst by 0.08 eV, for Mg–La at 2.2 Å, or 4% of its energy of 2.11 eV), and the first at 4 (at worst by 0.12 eV, for Br–Zr at 2 Å, or 7.1% of its energy of -1.67 eV). At 24 test geometries of 12 pairs, a much finer grid, exact integrals on the same density, and dropping fewer nearly dependent functions each moved r²SCAN's repulsion by at most 0.004 eV, and at most 0.7%.", "lab_check": "This sort of pair hasn't been checked against measurements, which we have only for pairs of noble gases. Pairs of noble gases missed our check against 26 curves of 14 pairs, which were fitted to the scattering of fast beams between 1954 and 1974, and mostly come from one review (Leonas, Sov. Phys. Usp. 15, 266 (1973)). At the middles of those curves, from 0.4 to 78 eV, r²SCAN's closest approach is off by a mean 5.4% (the mark was 5%, the signed mean is +3.7% and the worst 13%), CCSD(T)'s by 5.4% and the ZBL formula's by 9.7%. In its changes between pairs, of a mean 0.61 Å, r²SCAN is off by 21% (the mark was a third), with the right sign in 219 of the 222 over 0.1 Å.", "free_atoms_in_r²SCAN": {"C": {"spin": 2, "highest_filled_level_eV": -6.57}, "Ga": {"spin": 1, "highest_filled_level_eV": -3.18}}, "energies_eV": [{"distance_Å": 0.125, "r²SCAN": 8949.0, "LDA": 8942.5, "PBE0": 8948.5, "ωB97M-V": 8950.6, "Hartree–Fock": 8952.0, "MP2": 8950.1, "CCSD(T)": 8949.7, "ZBL": 8981.5, "Kr–C": 9104.9, "Molière": 8714.1}, {"distance_Å": 0.15, "r²SCAN": 6460.7, "LDA": 6454.8, "PBE0": 6460.3, "ωB97M-V": 6462.1, "Hartree–Fock": 6462.7, "MP2": 6461.4, "CCSD(T)": 6460.9, "ZBL": 6537.3, "Kr–C": 6637.0, "Molière": 6361.7}, {"distance_Å": 0.2, "r²SCAN": 3660.7, "LDA": 3655.9, "PBE0": 3660.4, "ωB97M-V": 3661.7, "Hartree–Fock": 3661.1, "MP2": 3660.5, "CCSD(T)": 3659.9, "ZBL": 3804.1, "Kr–C": 3894.3, "Molière": 3752.4}, {"distance_Å": 0.25, "r²SCAN": 2270.6, "LDA": 2266.1, "PBE0": 2270.4, "ωB97M-V": 2271.6, "Hartree–Fock": 2270.8, "MP2": 2270.3, "CCSD(T)": 2269.8, "ZBL": 2401.5, "Kr–C": 2490.1, "Molière": 2427.9}, {"distance_Å": 0.3, "r²SCAN": 1517.3, "LDA": 1512.7, "PBE0": 1517.3, "ωB97M-V": 1518.5, "Hartree–Fock": 1518.3, "MP2": 1517.6, "CCSD(T)": 1517.2, "ZBL": 1600.8, "Kr–C": 1683.4, "Molière": 1673.6}, {"distance_Å": 0.35, "r²SCAN": 1067.4, "LDA": 1062.7, "PBE0": 1067.7, "ωB97M-V": 1068.9, "Hartree–Fock": 1070.4, "MP2": 1068.7, "CCSD(T)": 1068.5, "ZBL": 1110.6, "Kr–C": 1183.5, "Molière": 1207.4}, {"distance_Å": 0.4, "r²SCAN": 762.3, "LDA": 757.9, "PBE0": 762.8, "ωB97M-V": 763.9, "Hartree–Fock": 767.2, "MP2": 763.9, "CCSD(T)": 764.2, "ZBL": 794.9, "Kr–C": 856.7, "Molière": 900.8}, {"distance_Å": 0.45, "r²SCAN": 542.6, "LDA": 539.0, "PBE0": 542.9, "ωB97M-V": 543.6, "Hartree–Fock": 545.7, "MP2": 543.4, "CCSD(T)": 543.6, "ZBL": 583.4, "Kr–C": 634.6, "Molière": 689.1}, {"distance_Å": 0.5, "r²SCAN": 388.5, "LDA": 385.6, "PBE0": 388.7, "ωB97M-V": 389.3, "Hartree–Fock": 390.9, "MP2": 388.8, "CCSD(T)": 389.0, "ZBL": 437.3, "Kr–C": 478.9, "Molière": 537.4}, {"distance_Å": 0.6, "r²SCAN": 209.8, "LDA": 207.5, "PBE0": 210.1, "ωB97M-V": 210.5, "Hartree–Fock": 212.2, "MP2": 209.9, "CCSD(T)": 210.3, "ZBL": 258.1, "Kr–C": 285.5, "Molière": 340.5}, {"distance_Å": 0.7, "r²SCAN": 121.2, "LDA": 119.2, "PBE0": 121.6, "ωB97M-V": 121.9, "Hartree–Fock": 123.9, "MP2": 121.3, "CCSD(T)": 121.8, "ZBL": 160.4, "Kr–C": 178.5, "Molière": 224.0}, {"distance_Å": 0.8, "r²SCAN": 73.62, "LDA": 71.76, "PBE0": 73.99, "ωB97M-V": 74.18, "Hartree–Fock": 76.47, "MP2": 73.66, "CCSD(T)": 74.24, "ZBL": 103.5, "Kr–C": 115.8, "Molière": 151.0}, {"distance_Å": 0.9, "r²SCAN": 45.91, "LDA": 44.21, "PBE0": 46.26, "ωB97M-V": 46.4, "Hartree–Fock": 48.9, "MP2": 45.96, "CCSD(T)": 46.54, "ZBL": 68.83, "Kr–C": 77.41, "Molière": 103.7}, {"distance_Å": 1.0, "r²SCAN": 28.63, "LDA": 27.03, "PBE0": 29.05, "ωB97M-V": 29.17, "Hartree–Fock": 31.83, "MP2": 28.81, "CCSD(T)": 29.35, "ZBL": 46.85, "Kr–C": 52.96, "Molière": 72.15}, {"distance_Å": 1.1, "r²SCAN": 17.16, "LDA": 15.65, "PBE0": 17.57, "ωB97M-V": 17.8, "Hartree–Fock": 20.74, "MP2": 17.42, "CCSD(T)": 17.87, "ZBL": 32.51, "Kr–C": 36.93, "Molière": 50.73}, {"distance_Å": 1.2, "r²SCAN": 9.604, "LDA": 8.199, "PBE0": 9.996, "ωB97M-V": 10.26, "Hartree–Fock": 12.79, "MP2": 9.786, "CCSD(T)": 10.19, "ZBL": 22.94, "Kr–C": 26.14, "Molière": 35.98}, {"distance_Å": 1.3, "r²SCAN": 4.705, "LDA": 3.4, "PBE0": 5.054, "ωB97M-V": 5.34, "Hartree–Fock": 7.455, "MP2": 4.859, "CCSD(T)": 5.163, "ZBL": 16.43, "Kr–C": 18.73, "Molière": 25.69}, {"distance_Å": 1.4, "r²SCAN": 1.609, "LDA": 0.404, "PBE0": 1.915, "ωB97M-V": 2.215, "Hartree–Fock": 4.008, "MP2": 2.408, "CCSD(T)": 2.157, "ZBL": 11.92, "Kr–C": 13.55, "Molière": 18.46}, {"distance_Å": 1.5, "r²SCAN": -0.328, "LDA": -1.381, "PBE0": -0.125, "ωB97M-V": 0.125, "Hartree–Fock": 1.471, "MP2": 0.112, "CCSD(T)": 0.178, "ZBL": 8.751, "Kr–C": 9.886, "Molière": 13.33}, {"distance_Å": 1.6, "r²SCAN": -1.808, "LDA": -2.633, "PBE0": -1.625, "ωB97M-V": -1.384, "Hartree–Fock": -0.22, "MP2": -1.385, "CCSD(T)": -1.35, "ZBL": 6.498, "Kr–C": 7.261, "Molière": 9.67}], "closest_approach": {"about": "The turning point of a head-on collision with that energy in the centre-of-mass frame, by interpolating each method's energies.", "values": [{"energy_eV": 1, "distance_Å": {"r²SCAN": 1.427, "LDA": 1.376, "PBE0": 1.441, "ωB97M-V": 1.454, "Hartree–Fock": 1.52, "MP2": 1.458, "CCSD(T)": 1.455, "ZBL": 2.318, "Kr–C": 2.279, "Molière": 2.337}, "formulas'_errors_in_%_of_r²SCAN's_distance": {"ZBL": 62.4, "Kr–C": 59.6, "Molière": 63.7}, "of_the_methods_but_Hartree–Fock": {"spread_in_%_of_r²SCAN's_distance": 5.8, "against_ZBL": "all stop the atoms closer together"}}, {"energy_eV": 3, "distance_Å": {"r²SCAN": 1.349, "LDA": 1.311, "PBE0": 1.36, "ωB97M-V": 1.371, "Hartree–Fock": 1.437, "MP2": 1.374, "CCSD(T)": 1.367, "ZBL": 1.877, "Kr–C": 1.896, "Molière": 1.974}, "formulas'_errors_in_%_of_r²SCAN's_distance": {"ZBL": 39.1, "Kr–C": 40.5, "Molière": 46.3}, "of_the_methods_but_Hartree–Fock": {"spread_in_%_of_r²SCAN's_distance": 4.7, "against_ZBL": "all stop the atoms closer together"}}, {"energy_eV": 10, "distance_Å": {"r²SCAN": 1.194, "LDA": 1.172, "PBE0": 1.2, "ωB97M-V": 1.204, "Hartree–Fock": 1.247, "MP2": 1.197, "CCSD(T)": 1.203, "ZBL": 1.456, "Kr–C": 1.496, "Molière": 1.59}, "formulas'_errors_in_%_of_r²SCAN's_distance": {"ZBL": 22.0, "Kr–C": 25.4, "Molière": 33.2}, "of_the_methods_but_Hartree–Fock": {"spread_in_%_of_r²SCAN's_distance": 2.7, "against_ZBL": "all stop the atoms closer together"}}, {"energy_eV": 30, "distance_Å": {"r²SCAN": 0.99, "LDA": 0.979, "PBE0": 0.993, "ωB97M-V": 0.994, "Hartree–Fock": 1.014, "MP2": 0.992, "CCSD(T)": 0.995, "ZBL": 1.123, "Kr–C": 1.16, "Molière": 1.254}, "formulas'_errors_in_%_of_r²SCAN's_distance": {"ZBL": 13.4, "Kr–C": 17.1, "Molière": 26.6}, "of_the_methods_but_Hartree–Fock": {"spread_in_%_of_r²SCAN's_distance": 1.6, "against_ZBL": "all stop the atoms closer together"}}, {"energy_eV": 100, "distance_Å": {"r²SCAN": 0.738, "LDA": 0.734, "PBE0": 0.738, "ωB97M-V": 0.739, "Hartree–Fock": 0.743, "MP2": 0.738, "CCSD(T)": 0.739, "ZBL": 0.808, "Kr–C": 0.836, "Molière": 0.91}, "formulas'_errors_in_%_of_r²SCAN's_distance": {"ZBL": 9.6, "Kr–C": 13.3, "Molière": 23.3}, "of_the_methods_but_Hartree–Fock": {"spread_in_%_of_r²SCAN's_distance": 0.7, "against_ZBL": "all stop the atoms closer together"}}, {"energy_eV": 300, "distance_Å": {"r²SCAN": 0.54, "LDA": 0.539, "PBE0": 0.541, "ωB97M-V": 0.541, "Hartree–Fock": 0.542, "MP2": 0.541, "CCSD(T)": 0.541, "ZBL": 0.57, "Kr–C": 0.59, "Molière": 0.629}, "formulas'_errors_in_%_of_r²SCAN's_distance": {"ZBL": 5.5, "Kr–C": 9.2, "Molière": 16.5}, "of_the_methods_but_Hartree–Fock": {"spread_in_%_of_r²SCAN's_distance": 0.3, "against_ZBL": "all stop the atoms closer together"}}, {"energy_eV": 1000, "distance_Å": {"r²SCAN": 0.3596, "LDA": 0.3589, "PBE0": 0.3596, "ωB97M-V": 0.3598, "Hartree–Fock": 0.3601, "MP2": 0.3598, "CCSD(T)": 0.3598, "ZBL": 0.3652, "Kr–C": 0.3756, "Molière": 0.3816}, "formulas'_errors_in_%_of_r²SCAN's_distance": {"ZBL": 1.6, "Kr–C": 4.4, "Molière": 6.1}, "of_the_methods_but_Hartree–Fock": {"spread_in_%_of_r²SCAN's_distance": 0.3, "against_ZBL": "all stop the atoms closer together"}}, {"energy_eV": 3000, "distance_Å": {"r²SCAN": 0.2198, "LDA": 0.2197, "PBE0": 0.2198, "ωB97M-V": 0.2199, "Hartree–Fock": 0.2198, "MP2": 0.2198, "CCSD(T)": 0.2198, "ZBL": 0.2249, "Kr–C": 0.2283, "Molière": 0.2246}, "formulas'_errors_in_%_of_r²SCAN's_distance": {"ZBL": 2.3, "Kr–C": 3.8, "Molière": 2.2}, "of_the_methods_but_Hartree–Fock": {"spread_in_%_of_r²SCAN's_distance": 0.1, "against_ZBL": "all stop the atoms closer together"}}]}, "momentum_transfer_cross_section": {"about": "The classical scattering integral of 1 − cos θ over the impact area, at that energy in the centre-of-mass frame, by our own quadrature. A calculated curve counts only where it's positive, so the pair's attraction is left out. The nuclear stopping is the energy that the moving atom loses to one at rest, integrated over the impact area, and so is that area times half its loss in a head-on collision. It's for the elements' mean masses, and leaves out electronic stopping.", "values": [{"energy_eV": 100, "area_Å²": {"r²SCAN": 2.11, "LDA": 2.08, "PBE0": 2.11, "ωB97M-V": 2.11, "Hartree–Fock": 2.16, "MP2": 2.1, "CCSD(T)": 2.12, "ZBL": 2.54, "Kr–C": 2.72, "Molière": 3.23}, "formulas'_errors_in_%_of_r²SCAN's_area": {"ZBL": 20.7, "Kr–C": 29.2, "Molière": 53.2}, "nuclear_stopping": {"C on Ga": {"energy_in_the_laboratory_eV": 117, "eV_Å²": {"r²SCAN": 61.9, "ZBL": 74.7}}, "Ga on C": {"energy_in_the_laboratory_eV": 680, "eV_Å²": {"r²SCAN": 359.0, "ZBL": 434.0}}}}, {"energy_eV": 300, "area_Å²": {"r²SCAN": 1.15, "LDA": 1.15, "PBE0": 1.15, "ωB97M-V": 1.15, "Hartree–Fock": 1.16, "MP2": 1.15, "CCSD(T)": 1.15, "ZBL": 1.32, "Kr–C": 1.41, "Molière": 1.65}, "formulas'_errors_in_%_of_r²SCAN's_area": {"ZBL": 14.6, "Kr–C": 22.7, "Molière": 43.4}, "nuclear_stopping": {"C on Ga": {"energy_in_the_laboratory_eV": 352, "eV_Å²": {"r²SCAN": 102.0, "ZBL": 116.0}}, "Ga on C": {"energy_in_the_laboratory_eV": 2041, "eV_Å²": {"r²SCAN": 590.0, "ZBL": 676.0}}}}, {"energy_eV": 1000, "area_Å²": {"r²SCAN": 0.547, "LDA": 0.544, "PBE0": 0.547, "ωB97M-V": 0.547, "Hartree–Fock": 0.548, "MP2": 0.547, "CCSD(T)": 0.547, "ZBL": 0.575, "Kr–C": 0.612, "Molière": 0.664}, "formulas'_errors_in_%_of_r²SCAN's_area": {"ZBL": 5.1, "Kr–C": 12.0, "Molière": 21.4}, "nuclear_stopping": {"C on Ga": {"energy_in_the_laboratory_eV": 1172, "eV_Å²": {"r²SCAN": 161.0, "ZBL": 169.0}}, "Ga on C": {"energy_in_the_laboratory_eV": 6805, "eV_Å²": {"r²SCAN": 932.0, "ZBL": 980.0}}}}, {"energy_eV": 3000, "area_Å²": {"r²SCAN": 0.226, "LDA": 0.226, "PBE0": 0.226, "ωB97M-V": 0.227, "Hartree–Fock": 0.226, "MP2": 0.226, "CCSD(T)": 0.226, "ZBL": 0.236, "Kr–C": 0.247, "Molière": 0.247}, "formulas'_errors_in_%_of_r²SCAN's_area": {"ZBL": 4.3, "Kr–C": 9.0, "Molière": 9.2}, "nuclear_stopping": {"C on Ga": {"energy_in_the_laboratory_eV": 3517, "eV_Å²": {"r²SCAN": 200.0, "ZBL": 208.0}}, "Ga on C": {"energy_in_the_laboratory_eV": 20415, "eV_Å²": {"r²SCAN": 1160.0, "ZBL": 1210.0}}}}]}, "electronic_states": {"about": "In r²SCAN. The screening is the energy as a share of the bare nuclei's repulsion. The spin is the excess of electrons with one spin over those with the other, or 2S. Where S² is well over S(S + 1), the determinant mixes several spin states, and its spin needn't be the true ground state's. Other methods' spins are given where their lowest configuration's differs. A dipole is positive if the second atom's end is. The next configuration's energy is over the lowest's, and is given only where one that was run lies within 1 eV. It has to differ in its numbers of σ, π, δ or φ electrons, or of doubly filled orbitals.", "values": [{"distance_Å": 0.125, "screening": 0.418, "electrons": "17 σ, 16 π, 4 δ", "spin": 1, "S²": 0.75, "highest_filled_level_eV": -2.52, "dipole_D": -0.91, "starts_tried": 5}, {"distance_Å": 0.15, "screening": 0.362, "electrons": "17 σ, 16 π, 4 δ", "spin": 1, "S²": 0.75, "highest_filled_level_eV": -3.51, "dipole_D": -0.65, "starts_tried": 5}, {"distance_Å": 0.2, "screening": 0.273, "electrons": "17 σ, 16 π, 4 δ", "spin": 1, "S²": 0.75, "highest_filled_level_eV": -3.71, "dipole_D": 0.11, "starts_tried": 5}, {"distance_Å": 0.25, "screening": 0.212, "electrons": "17 σ, 16 π, 4 δ", "spin": 1, "S²": 0.75, "highest_filled_level_eV": -3.4, "dipole_D": 1.01, "starts_tried": 6}, {"distance_Å": 0.3, "screening": 0.17, "electrons": "17 σ, 16 π, 4 δ", "spin": 1, "S²": 0.75, "highest_filled_level_eV": -3.18, "dipole_D": 1.97, "starts_tried": 6}, {"distance_Å": 0.35, "screening": 0.139, "electrons": "17 σ, 16 π, 4 δ", "spin": 1, "S²": 0.75, "highest_filled_level_eV": -3.33, "dipole_D": 2.67, "starts_tried": 7}, {"distance_Å": 0.4, "screening": 0.114, "electrons": "17 σ, 16 π, 4 δ", "spin": 1, "S²": 0.75, "highest_filled_level_eV": -6.18, "dipole_D": 0.57, "starts_tried": 6}, {"distance_Å": 0.45, "screening": 0.0912, "electrons": "18 σ, 15 π, 4 δ", "spin": 1, "S²": 0.76, "highest_filled_level_eV": -7.32, "dipole_D": -0.22, "next_configuration_eV": 0.04, "starts_tried": 6}, {"distance_Å": 0.5, "screening": 0.0725, "electrons": "18 σ, 15 π, 4 δ", "spin": 1, "S²": 0.76, "highest_filled_level_eV": -7.22, "dipole_D": -0.76, "next_configuration_eV": 0.52, "starts_tried": 6}, {"distance_Å": 0.6, "screening": 0.047, "electrons": "18 σ, 15 π, 4 δ", "spin": 1, "S²": 0.76, "highest_filled_level_eV": -7.3, "dipole_D": -0.87, "next_configuration_eV": 0.17, "starts_tried": 6}, {"distance_Å": 0.7, "screening": 0.0317, "electrons": "17 σ, 16 π, 4 δ", "spin": 1, "S²": 0.76, "highest_filled_level_eV": -7.01, "dipole_D": 0.98, "next_configuration_eV": 0.23, "starts_tried": 6}, {"distance_Å": 0.8, "screening": 0.022, "electrons": "17 σ, 16 π, 4 δ", "spin": 1, "S²": 0.76, "highest_filled_level_eV": -7.0, "dipole_D": 1.25, "next_configuration_eV": 0.4, "starts_tried": 6}, {"distance_Å": 0.9, "screening": 0.0154, "electrons": "17 σ, 16 π, 4 δ", "spin": 1, "S²": 0.76, "highest_filled_level_eV": -6.88, "dipole_D": 1.55, "next_configuration_eV": 0.27, "starts_tried": 6}, {"distance_Å": 1.0, "screening": 0.0107, "electrons": "18 σ, 15 π, 4 δ", "spin": 1, "S²": 0.75, "highest_filled_level_eV": -7.06, "dipole_D": 0.9, "next_configuration_eV": 0.07, "starts_tried": 6}, {"distance_Å": 1.1, "screening": 0.00705, "electrons": "18 σ, 15 π, 4 δ", "spin": 1, "S²": 0.76, "highest_filled_level_eV": -6.8, "dipole_D": 1.36, "next_configuration_eV": 0.54, "starts_tried": 6}, {"distance_Å": 1.2, "screening": 0.0043, "electrons": "18 σ, 15 π, 4 δ", "spin": 1, "S²": 0.76, "highest_filled_level_eV": -6.43, "dipole_D": 1.73, "starts_tried": 10}, {"distance_Å": 1.3, "screening": 0.00228, "electrons": "18 σ, 15 π, 4 δ", "spin": 1, "S²": 0.82, "highest_filled_level_eV": -6.06, "dipole_D": 1.99, "starts_tried": 11}, {"distance_Å": 1.4, "screening": 0.000841, "electrons": "18 σ, 15 π, 4 δ", "spin": 1, "S²": 0.91, "highest_filled_level_eV": -5.72, "dipole_D": 2.16, "next_configuration_eV": 0.45, "starts_tried": 11}, {"distance_Å": 1.5, "screening": -0.000184, "electrons": "19 σ, 14 π, 4 δ", "spin": 3, "S²": 3.76, "highest_filled_level_eV": -5.42, "dipole_D": 0.88, "spin_in_other_methods": {"LDA": 1}, "next_configuration_eV": 0.07, "starts_tried": 12}, {"distance_Å": 1.6, "screening": -0.00108, "electrons": "19 σ, 14 π, 4 δ", "spin": 3, "S²": 3.76, "highest_filled_level_eV": -5.55, "dipole_D": 1.0, "next_configuration_eV": 0.51, "starts_tried": 11}]}, "convergence_with_the_basis": [{"distance_Å": 0.2, "r²SCAN_eV": {"double_zeta": 3677.1, "triple_zeta": 3660.7, "quadruple_zeta": 3659.7}, "triple_over_quadruple_in_%": 0.0}, {"distance_Å": 0.5, "r²SCAN_eV": {"double_zeta": 392.0, "triple_zeta": 388.5, "quadruple_zeta": 388.2}, "triple_over_quadruple_in_%": 0.1}, {"distance_Å": 1.0, "r²SCAN_eV": {"double_zeta": 29.23, "triple_zeta": 28.63, "quadruple_zeta": 28.49}, "triple_over_quadruple_in_%": 0.5}, {"distance_Å": 1.3, "r²SCAN_eV": {"double_zeta": 4.863, "triple_zeta": 4.705, "quadruple_zeta": 4.668}, "triple_over_quadruple_in_%": 0.8}], "against_VASP": {"about": "How close VASP's PAW files can come. These are other runs than those above: r²SCAN without spin and with Fermi smearing of 0.3 eV, for the pair and its atoms, so that both codes treat spin and occupations alike. The values are free energies. VASP had its PBE-made files, a cubic box of 11 Å and the stated cutoff. Its error is against PySCF with all electrons, and includes those of its frozen cores, its overlapping spheres, its cutoff and its box, and that of PySCF's basis. The box's reached 3.5% in tests with Cs, at 3 eV. VASP's error is given as a percentage only where the all-electron repulsion is over 3 eV. A null is a run that didn't converge or finish, as VASP's may not where its spheres overlap far.", "values": [{"distance_Å": 0.6, "all_electrons_eV": 208.6, "VASP_eV": {"C and Ga at 400 eV": 128.7, "C and Ga_d at 400 eV": 262.3, "C_h_GW and Ga_sv_GW at 900 eV": 222.7}, "error_in_%": {"C and Ga at 400 eV": -38.3, "C and Ga_d at 400 eV": 25.7, "C_h_GW and Ga_sv_GW at 900 eV": 6.7}}, {"distance_Å": 0.7, "all_electrons_eV": 120.2, "VASP_eV": {"C and Ga at 400 eV": 89.41, "C and Ga_d at 400 eV": 155.1, "C_h_GW and Ga_sv_GW at 900 eV": 123.7}, "error_in_%": {"C and Ga at 400 eV": -25.6, "C and Ga_d at 400 eV": 29.0, "C_h_GW and Ga_sv_GW at 900 eV": 3.0}}, {"distance_Å": 0.8, "all_electrons_eV": 72.66, "VASP_eV": {"C and Ga at 400 eV": 61.49, "C and Ga_d at 400 eV": 91.16, "C_h_GW and Ga_sv_GW at 900 eV": 73.38}, "error_in_%": {"C and Ga at 400 eV": -15.4, "C and Ga_d at 400 eV": 25.5, "C_h_GW and Ga_sv_GW at 900 eV": 1.0}}, {"distance_Å": 0.9, "all_electrons_eV": 44.9, "VASP_eV": {"C and Ga at 400 eV": 41.57, "C and Ga_d at 400 eV": 53.51, "C_h_GW and Ga_sv_GW at 900 eV": 45.14}, "error_in_%": {"C and Ga at 400 eV": -7.4, "C and Ga_d at 400 eV": 19.2, "C_h_GW and Ga_sv_GW at 900 eV": 0.5}}, {"distance_Å": 1.0, "all_electrons_eV": 27.53, "VASP_eV": {"C and Ga at 400 eV": 27.39, "C and Ga_d at 400 eV": 31.29, "C_h_GW and Ga_sv_GW at 900 eV": 27.69}, "error_in_%": {"C and Ga at 400 eV": -0.5, "C and Ga_d at 400 eV": 13.7, "C_h_GW and Ga_sv_GW at 900 eV": 0.6}}, {"distance_Å": 1.1, "all_electrons_eV": 16.18, "VASP_eV": {"C and Ga at 400 eV": 17.26, "C and Ga_d at 400 eV": 17.81, "C_h_GW and Ga_sv_GW at 900 eV": 16.28}, "error_in_%": {"C and Ga at 400 eV": 6.7, "C and Ga_d at 400 eV": 10.1, "C_h_GW and Ga_sv_GW at 900 eV": 0.6}}, {"distance_Å": 1.2, "all_electrons_eV": 8.695, "VASP_eV": {"C and Ga at 400 eV": 10.02, "C and Ga_d at 400 eV": 9.386, "C_h_GW and Ga_sv_GW at 900 eV": 8.721}, "error_in_%": {"C and Ga at 400 eV": 15.3, "C and Ga_d at 400 eV": 8.0, "C_h_GW and Ga_sv_GW at 900 eV": 0.3}}, {"distance_Å": 1.3, "all_electrons_eV": 3.826, "VASP_eV": {"C and Ga at 400 eV": 4.941, "C and Ga_d at 400 eV": 4.114, "C_h_GW and Ga_sv_GW at 900 eV": 3.823}, "error_in_%": {"C and Ga at 400 eV": 29.1, "C and Ga_d at 400 eV": 7.5, "C_h_GW and Ga_sv_GW at 900 eV": -0.1}}, {"distance_Å": 1.4, "all_electrons_eV": 0.752, "VASP_eV": {"C and Ga at 400 eV": 1.543, "C and Ga_d at 400 eV": 0.868, "C_h_GW and Ga_sv_GW at 900 eV": 0.744}}, {"distance_Å": 1.5, "all_electrons_eV": -1.12, "VASP_eV": {"C and Ga at 400 eV": -0.607, "C and Ga_d at 400 eV": -1.073, "C_h_GW and Ga_sv_GW at 900 eV": -1.124}}, {"distance_Å": 1.6, "all_electrons_eV": -2.215, "VASP_eV": {"C and Ga at 400 eV": -1.895, "C and Ga_d at 400 eV": -2.192, "C_h_GW and Ga_sv_GW at 900 eV": -2.217}}, {"distance_Å": 1.8, "all_electrons_eV": -3.107, "VASP_eV": {"C and Ga at 400 eV": -2.995, "C and Ga_d at 400 eV": -3.095, "C_h_GW and Ga_sv_GW at 900 eV": -3.106}}]}, "run_times": ["a free atom's levels in PySCF, in r²SCAN and then Hartree–Fock, to choose its frozen core, 2 runs (1 atoms): 2 to 3 s each on 16 vCPUs (AMD EPYC).", "all-electron runs of a free atom in PySCF: a search of its configurations in r²SCAN, and then LDA, PBE0, ωB97M-V, Hartree–Fock, MP2 and CCSD(T), 2 runs (1 atoms): 6 to 72 s each on 16 vCPUs (AMD EPYC).", "all-electron runs of the pair at each distance in PySCF: a search of its configurations in r²SCAN, and then LDA, PBE0, ωB97M-V, Hartree–Fock, MP2 and CCSD(T) (2 atoms): 2,603 s on 16 vCPUs (AMD EPYC).", "a search of the pair's configurations, in all-electron Hartree–Fock in PySCF (2 atoms): 159 s on 16 vCPUs (AMD EPYC).", "all-electron r²SCAN single points without spin in PySCF, of the pair and its atoms (2 atoms): 18 s on 16 vCPUs (AMD EPYC)."]}